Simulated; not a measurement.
{"formula": "VGe2", "space_group": "P6_222", "property": "thermal expansion", "method": {"name": "the quasi-harmonic approximation to first order (Grüneisen's relation), by finite displacements in r²SCAN", "program": "The DFT code for the forces and stresses, with our own scripts for the phonons and their sums", "known_error": "In our test of r²SCAN on 24 metals, mostly elements, the mean coefficient near 300 K was typically 10% from the measured one, and nine in ten were within 27%, while along an axis r²SCAN and PBEsol differed by up to 7 × 10⁻⁶/K in seven metals, and by 17 in a layered one."}, "notes": ["The phonons are frozen waves at one special wavevector, in a supercell of 18 atoms, with the crystal pulled and pushed by up to 0.8%.", "The modes and the stiffness are kept as at 0 K, so above 300 K a real crystal's coefficient usually rises further than these do.", "The full quasi-harmonic approximation, which lets the crystal soften as it swells, is no surer than the first order. Here the full approximation takes each frequency as a straight line in the strain. In our test on seven cubic crystals, a fifth to a third of its rise over the first-order value came from that simplification.", "In our test, a finer set of wavevectors typically moved the Grüneisen parameter of a group of modes by under 0.1, but by up to 0.4, and its mean frequency by up to 6%.", "The listed modes are at the volume of 0 K, and their Grüneisen parameters are for pressure from all sides. A single mode's is less sure than a group's, above all at a low frequency.", "In a metal the axes are much less sure than their mean.", "Left out are defects, melting and other changes of phase, and any anharmonicity beyond the modes' shift with strain.", "The spins are held in their order of 0 K at every temperature, so the change of volume as that order is lost, as in Invar, is left out too, as is their heat capacity.", "Heat's excitation of an ion's low-lying d or f levels isn't calculated, so where such levels are unequally filled the axes can be far off.", "In our test of r²SCAN on magnetic metals, the mean coefficient was 1% too high for Fe, 18% too high for Co, 19% too low for Ni (against values from memory), and 2.4 times the measured one for Cr, which is near its Néel point.", "A mean coefficient is over the directions, and at one temperature unless a range is named. The bulk moduli are Reuss's bound. Those at 0 and 300 K are the static lattice's at those temperatures' volumes, so they have only the softening that comes from swelling. The modes are grouped by frequency, and their Grüneisen parameters are weighted by heat capacity. Those, the thermal pressures and any compliances are at the volume of 0 K with zero-point motion, and the mean coefficient is the thermal pressure over three times the modulus there."], "caution": "The crystal's structure or ground state is in some doubt; see the notes after the results.", "structure": {"cell": {"a": 4.775, "c": 6.582}, "sites": [["V", "3c", 0.5, 0, 0], ["Ge", "6i", 0.1662, 0.3324, 0]], "relaxed_in": "r²SCAN", "starting_structure": "a calculated one from the Materials Project"}, "values": {"mean_linear_expansion_at_300_K_1e-6_per_K": 12.1, "expansion_by_axis_at_300_K_1e-6_per_K": {"a": 13.2, "b": 13.2, "c": 10.1}, "thermal_pressure_by_axis_at_300_K_MPa_per_K": {"a": 5.0, "b": 5.0, "c": 5.0}, "compliances_at_0_K_per_TPa": {"S11 + S12": 3.3, "S13": -0.68, "S33": 3.38}, "mean_linear_expansion_by_temperature_1e-6_per_K": {"100 K": 7.2, "200 K": 11.1, "300 K": 12.1, "400 K": 12.5, "500 K": 12.7, "700 K": 12.8, "1000 K": 12.8, "1300 K": 12.7}, "mean_linear_expansion_from_300_to_1000_K_1e-6_per_K": 12.7, "fully_quasi_harmonic_expansion_at_300_K_1e-6_per_K": 13.0, "electrons_part_of_expansion_1e-6_per_K": -0.1, "mean_gruneisen_parameter_at_300_K": 1.87, "mean_frequency_by_third_of_the_modes_cm-1": {"lowest": 130, "middle": 197, "highest": 256}, "gruneisen_parameter_by_third_of_the_modes": {"lowest": 1.9, "middle": 1.9, "highest": 1.9}, "part_of_mean_expansion_by_third_of_the_modes_1e-6_per_K": {"lowest": 4.3, "middle": 4.0, "highest": 4.0}, "thermal_pressure_at_300_K_MPa_per_K": 5.0, "zero_point_swelling_percent_of_volume": 0.55, "volume_at_300_K_Å3_per_atom": 14.63, "density_at_300_K_g_per_cm3": 7.42, "static_bulk_modulus_GPa": 141, "bulk_modulus_at_0_K_GPa": 138, "bulk_modulus_at_300_K_GPa": 133, "heat_capacity_at_constant_pressure_at_300_K_J_per_K_mol_atoms": 23.9, "specific_heat_at_300_K_J_per_g_K": 0.366, "electrons_part_of_heat_capacity_J_per_K_mol_atoms": 0.4, "calculated_wavevectors": [{"at": "L", "modes_as_cm-1_and_gruneisen_parameter": [[108, 2.2], [110, 1.9], [126, 2.2], [127, 1.7], [129, 2.0], [136, 1.7], [140, 2.3], [148, 1.6], [150, 1.7], [161, 1.9], [173, 1.54], [178, 1.54], [192, 1.45], [201, 1.42], [205, 2.69], [219, 1.96], [219, 2.4], [224, 1.8], [231, 1.81], [234, 1.82], [246, 1.9], [251, 2.25], [257, 1.87], [259, 2.09], [270, 1.95], [278, 1.98], [281, 1.89]]}]}, "ground_state": {"method": "r²SCAN", "program": "dft", "energy_above_hull_meV_per_atom": 95, "magnetic_order": "ferromagnetic"}, "notes_on_the_results": {"notes": ["The wavevectors were chosen by the learned potential PET-OMat, which gives 12.8 × 10⁻⁶/K for the mean coefficient at 300 K, on a structure that the potential relaxed and DFT didn't. In our tests such a set typically missed a denser one's mean coefficient by 1%, and one time in ten by 4%, and an axis by three times as much.", "No mode at these wavevectors has a negative Grüneisen parameter.", "In DFT the crystal has no imaginary mode at the wavevectors that were calculated for these numbers, near the volume that zero-point motion gives it. The electrons are smeared by 0.25 eV, which can hide an instability that comes from states near the Fermi level. The crystal is stable throughout the zone in the learned potential PET-OMat, on a structure that the potential relaxed and DFT didn't.", "A separate calculation of its harmonic spectrum, by frozen waves, found no imaginary mode at its own wavevectors.", "The remaining notes are on the crystal's structure and ground state.", "Learned potentials relaxed some other structures of this formula and put them higher, and DFT didn't calculate them, so one may still be lower.", "DFT often gives a metal weak moments that the real one lacks, so this one's may not be real."]}, "run_times": {"this_property": ["The learned potential PET-OMat, relaxation, and quasi-harmonic phonons in supercells (9-atom unit cell): 93 s on 4 vCPUs (AMD EPYC).", "r²SCAN single point, 12 runs (9 atoms, 567 k-points, spin-polarised): 36 to 43 s each on 4 vCPUs (AMD EPYC), summing to 8.1 min.", "r²SCAN single point, 32 runs (18 atoms, 96 k-points, spin-polarised): 50 to 88 s each on 16 vCPUs (AMD EPYC), summing to 34 min.", "Together these used 9.8 vCPU-hours."]}}